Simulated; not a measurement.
{"film": "amorphous SiOₓ with x = 1.5", "guest": "Cr", "method": "Plane-wave PAW DFT in our DFT code, at Γ, in fixed periodic cells with one added atom of the guest. Many starts were proposed by a learned potential, and r²SCAN found every structure here, with a cutoff of 330 eV, coarse grids and a held total spin. Energies are single points at those structures, with a free spin and the program's search for lower electronic states, in r²SCAN, r²SCAN+rVV10 and PBEsol at 570 eV, and in HSE06 and DD-PBE0 at 510 eV. (The cutoffs are smooth, and the program's warnings quote their upper ends, 10% higher.) Another method may prefer another site, spin or path than r²SCAN's. DD-PBE0 is PBE0 with 1/ε∞ of exact exchange, here 0.39. A full shell with a wide gap was tested for a magnetic state only in r²SCAN. There is no spin–orbit coupling, and no thermal or zero-point term. A cell's highest filled and lowest empty Kohn–Sham levels are given where they lie at the guest, shifted for its images, which can put them outside the gap.", "cells": "The film is modelled by 5 periodic cells, with no surface, which were chosen from 12 for a low energy and a wide gap. Each was built from chosen groups, with no dangling bond, by Wooten, Winer and Weaire's bond switching on our own rough springs, at a chosen 2.2 g/cm³, so its chemistry is assumed, and a deposited film has more defects. The learned potential PET-MAD-S 1.6 then relaxed each, with or without a brief anneal, and kept whichever of 60 or more local disturbances lowered it, and r²SCAN+rVV10 relaxed it to zero stress. This record uses 2 of them.", "check_against_measurements": "We found no measured energy of solution or charge level to check these against. Ten ions' bonds in silica, two silicate glasses and As₂Se₃ were a mean of 3.7% from those in X-ray absorption, and mostly too long, which missed our mark of 3%. The measured ions have compensating charges nearby, which these lack, and six are in a glass of another composition.", "known_errors": "Cells scatter by a median 0.14 eV, and in 10 trials another seed's first search moved the stablest energy by a mean of 0.15 eV (each about 6% of a typical one), and at worst by 0.65 eV. In cells four times as large, 9 energies at charge +1 moved by a mean of 0.02 eV (about 1%), 16 at +2 by 0.10 eV (2%), and 10 at higher charges by 0.25 eV (5%), and at worst by 0.53 eV. About a tenth of charged sites have a potential that is centred away from the guest, and can be further off. VASP's r²SCAN, at the same structures, differed from 21 energies of solution by a mean of 0.04 eV (1.5%). A search twice as hard found a site over 0.1 eV lower for 16 of 81 charges, and ended that much higher for 3. Real films have rarer and deeper sites, and other defects, than a few small cells do, and their density may differ.", "film_alone": {"atoms_in_a_cell": {"Si": 44, "O": 66}, "density_g_per_cm3": 2.22, "r²SCAN_permittivity_at_Γ_as_a_median_of_three_cells": {"static": 4.45, "optical": 2.58}, "gap_at_Γ_eV": {"r²SCAN": 3.25, "r²SCAN+rVV10": 3.2, "PBEsol": 2.83, "HSE06": 4.02, "DD-PBE0": 5.84}}, "definitions": "An energy of solution is that of moving one atom from its own crystal (antiferromagnetic bcc Cr, relaxed in each semilocal method on a dense mesh), or from the vacuum, to the lowest site found in a cell. Any electrons go to or from the middle of that method's gap. A real contact sets another Fermi level, and each eV higher adds the charge × 1 eV, so a negative energy needn't mean that the metal dissolves. A charge is the whole cell's, and needn't be the guest's oxidation state. Its images are corrected by Kumagai and Oba's scheme. Charges from 0 to +3 were tried. A learned potential relaxed over 100 starts in a cell, in its voids and its bonds, and at each charge r²SCAN relaxed the lowest few and some others. The guest replaces no atom, so a slow reaction with the film could end lower. A charge has values only if r²SCAN leaves no loose electron, hole or spin in the film in at least half of the cells, though the film's own bonds may take up or give a pair of electrons. A level under 0 or over the gap lies in a band. Two of the film's atoms count as bonded up to 0.33 Å over their covalent radii's sum, unless both are Si, Ge, B or P and they share two or more N, O or C neighbours. A bond is listed as broken or made only if their distance also changes by over 0.5 Å, and a metal's contacts with metals, Si or Ge aren't listed.", "stablest_charge_at_mid-gap": {"r²SCAN": "+1", "r²SCAN+rVV10": "+1", "PBEsol": "+1", "HSE06": "+1", "DD-PBE0": "+1"}, "references'_moments_μB": {"the_free_atom": 6.0, "an_atom_of_its_crystal": {"r²SCAN": 2.4, "r²SCAN+rVV10": 2.4, "PBEsol": 0.0}}, "mean_charge_levels_over_the_valence_edge_eV": {"r²SCAN": {"+2/+1": -0.28, "+1/0": 1.98}, "r²SCAN+rVV10": {"+2/+1": -0.28, "+1/0": 1.96}, "PBEsol": {"+2/+1": -0.3, "+1/0": 1.43}, "HSE06": {"+2/+1": 0.22, "+1/0": 2.62}, "DD-PBE0": {"+2/+1": 1.27, "+1/0": 3.8}}, "methods_agree_on": {"the_stablest_charge": true, "the_sign_from_its_crystal": true, "the_sign_from_the_free_atom": true}, "by_charge": {"0": {"mean_from_its_crystal_eV": {"r²SCAN": 2.52, "r²SCAN+rVV10": 2.47, "PBEsol": 3.26}, "mean_from_the_free_atom_eV": {"r²SCAN": -0.96, "r²SCAN+rVV10": -1.27, "PBEsol": -1.49, "HSE06": -0.47, "DD-PBE0": -0.27}, "r²SCAN_lowest_sites": {"cell 1": {"from_its_crystal_eV": 2.5, "film's_bonds_changed": {"broken": {"Si–Si": 1, "Si–O": 1}, "made": {"Si–O": 1}}, "neighbours_Å": "O 2.14, O 2.20, Si 2.40, Si 2.50", "cell's_moment_μB": 4.0, "guest's_Hirshfeld_moment_μB": 3.96, "highest_filled_level": {"over_the_film's_valence_edge_eV": 1.88, "share_on_the_guest": 0.22}}, "cell 2": {"film's_bonds_changed": {"broken": {"Si–O": 1}}, "neighbours_Å": "O 1.87, O 2.12, Si 2.43", "cell's_moment_μB": 4.0, "guest's_Hirshfeld_moment_μB": 3.81, "highest_filled_level": {"over_the_film's_valence_edge_eV": 0.25, "share_on_the_guest": 0.4}, "lowest_empty_level": {"over_the_film's_valence_edge_eV": 2.37, "share_on_the_guest": 0.37}}}}, "+2": {"mean_from_its_crystal_eV": {"r²SCAN": 4.07, "r²SCAN+rVV10": 3.99, "PBEsol": 4.96}, "mean_from_the_free_atom_eV": {"r²SCAN+rVV10": 0.24, "PBEsol": 0.21, "HSE06": 0.71, "DD-PBE0": 0.5}, "r²SCAN_lowest_sites": {"cell 1": {"charge_correction_in_that_eV": 1.44, "film's_bonds_changed": {"broken": {"Si–Si": 1, "Si–O": 1}, "made": {"Si–O": 1, "Si–Si": 1}}, "cell's_moment_μB": 4.0, "guest's_Hirshfeld_moment_μB": 3.75, "lowest_empty_level": {"over_the_film's_valence_edge_eV": -0.75, "share_on_the_guest": 0.77}, "atoms_within_3.6_Å_of_the_guest_xyz": "O -0.41 1.91 -0.64; O 0.79 -1.94 -0.26; O 0.16 0.19 -2.22; O -0.73 0.62 2.07; Si 0.40 1.83 -2.09; Si 2.46 -1.81 0.08; Si 2.86 -0.01 1.53; O -2.60 1.80 0.73; Si 0.04 -2.94 -1.41; Si -2.45 0.86 2.07; Si -1.66 2.88 0.00; O -1.49 -2.88 -0.94; O 1.99 1.93 -2.00; Si 0.88 -0.85 -3.34; Si 0.21 1.41 3.28"}, "cell 2": {"charge_correction_in_that_eV": 1.38, "film's_bonds_changed": "none", "cell's_moment_μB": 4.0, "guest's_Hirshfeld_moment_μB": 3.69, "lowest_empty_level": {"over_the_film's_valence_edge_eV": -0.36, "share_on_the_guest": 0.76}}}}}, "charges_with_no_value": {"+3": "In r²SCAN a hole lies in the film, or in a new bond between its anions, in most or all of the cells."}, "doubts": ["Some of these results are doubtful; see the notes after them."], "notes_on_the_results": {"doubts": ["At charge 0 in cell 1, the film ends 0.75 eV lower in r²SCAN once the guest is taken out again, and that gain isn't counted.", "At charge +1 in cell 1, the film ends 0.75 eV lower in r²SCAN once the guest is taken out again, and that gain isn't counted.", "At charge +2 in cell 1, the film ends 0.75 eV lower in r²SCAN once the guest is taken out again, and that gain isn't counted."]}, "run_times": ["the guest's starting places, by geometry alone, 2 runs: 10 to 18 s each on 4 vCPUs (AMD EPYC 9755).", "relaxations with a learned potential, and not DFT, 16 runs (111 atoms): 3 to 22 s each on one shared H100.", "relaxations at each charge, in r²SCAN at the searches' cutoff, in our DFT code, 2 runs (111 atoms): 227 to 234 s each on one H100.", "single points in r²SCAN, then r²SCAN+rVV10, then PBEsol, with the search for lower states, in our DFT code, 8 runs (110 to 111 atoms): 56 to 349 s each on 8 vCPUs (AMD EPYC, AMD EPYC 9755).", "single points in HSE06, then DD-PBE0, with the search for lower states, in our DFT code, 2 runs (110 atoms): 13 to 14 s each on one H200.", "relaxations of the film with the guest taken out, in r²SCAN at the searches' cutoff, in our DFT code, 2 runs (110 atoms): 144 to 174 s each on 4 vCPUs (AMD EPYC 9755).", "single points in r²SCAN, with the search for lower states, in our DFT code (110 atoms): 150 s on 8 vCPUs (AMD EPYC 9755).", "single points in HSE06, then DD-PBE0, with the search for lower states, in our DFT code, 6 runs (111 atoms): 35 to 45 s each on one H100.", "the free atom in r²SCAN, in our DFT code (1 atoms): 26 s on 8 vCPUs (AMD EPYC).", "the free atom in r²SCAN+rVV10, in our DFT code (1 atoms): 35 s on 8 vCPUs (AMD EPYC).", "the free atom in PBEsol, in our DFT code (1 atoms): 19 s on 8 vCPUs (AMD EPYC).", "the free atom in HSE06, in our DFT code (1 atoms): 29 s on 8 vCPUs (AMD EPYC).", "the free atom in DD-PBE0, in our DFT code (1 atoms): 64 s on 8 vCPUs (AMD EPYC 9755).", "the guest's own crystal, relaxed in r²SCAN, in our DFT code (2 atoms): 11 s on 8 vCPUs (AMD EPYC).", "the guest's own crystal, relaxed in r²SCAN+rVV10, in our DFT code (2 atoms): 11 s on 8 vCPUs (AMD EPYC).", "the guest's own crystal, relaxed in PBEsol, in our DFT code (2 atoms): 16 s on 8 vCPUs (AMD EPYC)."]}